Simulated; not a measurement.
{"formula": "LiSr3FeO6", "space_group": "R-3c", "property": "electric field gradients and quadrupole couplings", "method": {"name": "r²SCAN+U (U = 2.5 eV on Fe)", "program": "dft", "known_error": "In our tests on 74 crystals, none a known magnet or with a U, 83 quadrupole couplings lay typically 10% from the measured ones, but small ones can be far off, and in four salts with nearly degenerate d orbitals Fe's Mössbauer splittings were mostly 1.6 to 3 times too large."}, "notes": ["The gradients are for atoms at rest. Vzz is the tensor's principal value of largest size. A coupling is the size of eQVzz/h, for the isotope's tabulated quadrupole moment Q (Stone, IAEA, INDC(NDS)-0833, 2021).", "The gradients are those of the magnetic state, whose order, uneven filling of the orbitals or slight distortion can give a site a gradient or an asymmetry that the structure's symmetry forbids. Where it makes a site's atoms differ, the largest is given. An NQR line leaves out the hyperfine field of that order, which would split it.", "The remaining notes are on the crystal's structure and ground state.", "In our tests on oxides, the gap in r²SCAN with a U missed measured ones by 0.5 eV on average, and was about as often too wide as too narrow.", "r²SCAN+U can choose the wrong magnetic order, or give one to a crystal that really has none."], "values": {"sites": {"Li": {"Vzz_1e21_V_per_m2": -0.129, "asymmetry": 0.0, "Vzz_axis": "along c", "isotope": "7Li", "quadrupole_coupling_size_MHz": 0.124, "highest_NQR_line_MHz": 0.062}, "Sr": {"Vzz_1e21_V_per_m2": -7.16, "asymmetry": 0.71, "isotope": "87Sr", "quadrupole_coupling_size_MHz": 52.8, "highest_NQR_line_MHz": 8.44}, "Fe": {"Vzz_1e21_V_per_m2": -0.43, "asymmetry": 0.0}, "O": {"Vzz_1e21_V_per_m2": 10.4, "asymmetry": 0.06, "isotope": "17O", "quadrupole_coupling_size_MHz": 6.46, "highest_NQR_line_MHz": 1.94}}}, "structure": {"cell": {"a": 9.501, "c": 10.916}, "sites": [["Li", "6a", 0, 0, 0.25], ["Sr", "18e", 0.3598, 0, 0.25], ["Fe", "6b", 0, 0, 0], ["O", "36f", 0.0194, 0.1684, 0.3974]], "relaxed_in": "r²SCAN+U (U = 2.5 eV on Fe)", "starting_structure": "a guess, made by putting other elements into another crystal's structure, and relaxing or resizing it with learned potentials"}, "ground_state": {"method": "r²SCAN+U", "program": "dft", "energy_above_hull_meV_per_atom": 0, "magnetic_order": "antiferromagnetic"}, "run_times": {"this_property": ["r²SCAN+U single point with electric field gradients (22 atoms, 128 k-points, spin-polarised): 22 s on 16 vCPUs (Intel Xeon)."]}}